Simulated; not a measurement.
{"formula": "Fe0.25Mn0.75Pt", "space_group": "P4/mmm", "property": "random alloy", "of": {"alloy": "Fe1-xMnxPt", "x": 0.75}, "method": {"name": "r²SCAN on a special quasirandom cell of 64 atoms, at 0 K and without the entropy of mixing", "program": "The DFT code, and icet 4.0 for the arrangement", "known_error": "We have no test on such alloys, and in our tests on eight alloys of two metals, the mixing energy missed the measured or fitted one by 17 meV per atom on average, and by 48 in Cu–Au."}, "notes": ["In our tests on metals, r²SCAN made strong magnets' moments 14% too large on average, and gave moments to many that have no magnetic order, which can also shift a mixing energy.", "Spin–orbit coupling is left out, though it is strong on Pt, and can change or remove the moments, and with them the order and any gap.", "The distances are means over each shared site's 12 nearest atoms.", "The formation energy is relative to antiferromagnetic δ-Mn (lower in r²SCAN than its usual form), ferromagnetic bcc Fe and fcc Pt.", "Our list of phases has no other structure of this formula, so none was compared.", "r²SCAN puts the magnetic metals Cr, Fe and Co too low in energy beside many of their compounds, so one that has been made can seem unstable, most of all where that element is among its competing phases. In our tests, the formation energies of CoSb, Co₂P, Zr₂Co, HfCo₂, FeGe, FeSi and Cr₃Si lay about 0.1 to 0.2 eV per atom above measured ones, but those of Pt's alloys with Cr or Fe (CrPt₃, FePt, FePt₃ and Fe₃Pt) lay about as far below."], "caution": "Some of these results are doubtful; see the notes after them.", "values": {"mixing_energy_meV_per_atom": 90.6, "interaction_parameter_eV_per_shared_site": 0.966, "formation_energy_eV_per_atom": -0.565, "net_spin_moment_μB_per_atom": 2.15, "mean_sizes_of_spin_moments_in_atomic_spheres_μB": {"Mn": 4.06, "Fe": 3.38, "Pt": 0.41}, "density_g_per_cm3": 14.07, "volume_Å3_per_atom": 14.76, "volume_above_vegards_law_percent": 1.8, "mean_nearest_neighbour_distances_Å": {"Fe–Fe": 2.67, "Fe–Mn": 2.91, "Fe–Pt": 2.7, "Mn–Mn": 2.9, "Mn–Pt": 2.7}}, "structure": {"cell": {"a": 2.888, "c": 3.54}, "sites": [[{"Fe": 0.25, "Mn": 0.75}, "1a", 0, 0, 0], ["Pt", "1d", 0.5, 0.5, 0.5]], "relaxed_in": "r²SCAN", "starting_structure": "one between the relaxed FePt and MnPt, both begun in the structure of FePt, which is a measured one from the Crystallography Open Database"}, "ground_state": {"method": "r²SCAN", "program": "dft", "energy_above_hull_meV_per_atom": 91}, "notes_on_the_results": {"notes": ["One of its two starts of the spins gave no result, and may have been far lower, so its energies are only upper limits.", "The mixing energy takes the end members on the cell's own k-points, and would be 90.5 meV per atom with them on their usual meshes. In our tests on small cells of metals, the k-points left errors of up to 4 meV per atom in the mixing energy.", "The cell's spins were started in the ferromagnetic order that was found for FePt. Another cell, which was started in MnPt's order, gave no result. No other start was tried, so a lower state may exist, and a real alloy's spins may be disordered. The mixing energy is taken from each end member's own lowest state, which for MnPt is antiferromagnetic.", "The structure is the supercell's average, in FePt's symmetry, and the atoms lie up to 0.19 Å from its sites. A learned potential took the relaxation's first steps, and DFT finished it."]}, "run_times": {"this_property": ["r²SCAN single point, 35 runs: from 3 s (2 atoms, 294 k-points, spin-polarised) to 49 s (4 atoms, 1,296 k-points, spin-polarised, light settings) on 4 vCPUs, summing to 8.5 min.", "r²SCAN single point, 3 runs (spin-polarised): from 8 s (8 atoms, 648 k-points, light settings) to 36 s (2 atoms, 3,840 k-points) on 16 vCPUs, summing to 57 s.", "r²SCAN single point (8 atoms, 648 k-points, spin-polarised, light settings): 5 s on one H100 GPU.", "r²SCAN single point (64 atoms, 120 k-points, spin-polarised): 2.0 h on 32 vCPUs (AMD EPYC).", "r²SCAN relaxation, 9 runs (spin-polarised): from 7 s (2 atoms, 1,134 k-points, 2 steps) to 2.2 min (4 atoms, 640 k-points, 8 steps) on 4 vCPUs, summing to 6.5 min.", "r²SCAN relaxation, 6 runs (spin-polarised): from 25 s (2 atoms, 7,436 k-points, 5 steps) to 4.3 h (64 atoms, 48 k-points, 6 steps) on 16 vCPUs, summing to 4.3 h.", "r²SCAN single point with band energies (2 atoms, 7,776 k-points, bands at 603 k-points, spin-polarised): 26 s on 4 vCPUs (Intel Xeon).", "r²SCAN single point with band energies (4 atoms, 3,528 k-points, bands at 328 k-points, spin-polarised): 13 s on 16 vCPUs (AMD EPYC).", "r²SCAN single point with density of states (2 atoms, 5,324 k-points, spin-polarised): 51 s on 4 vCPUs (Intel Xeon Platinum 8375C).", "r²SCAN+SOC single point with density of states (2 atoms, 5,324 k-points): 25 s on 16 vCPUs (Intel Xeon).", "The learned potential PET-OMat, first guess at the structure, which DFT may not use (2 atoms): 11 s on 4 vCPUs (Intel Xeon).", "The learned potential PET-OMat, relaxations of the shaken end members, with the choice of their supercell, 2 runs (64 atoms): 19 to 23 s each on 4 vCPUs (Intel Xeon).", "icet and the learned potential PET-OMat, search for a special quasirandom structure, and its relaxation to start DFT from, 2 runs (64 atoms): 26 to 28 s each on 4 vCPUs (Intel Xeon).", "r²SCAN relaxation, with its SCF unconverged, 2 runs (64 atoms, 48 k-points, spin-polarised): 2.9 to 5.5 h each on 16 vCPUs (AMD EPYC).", "r²SCAN relaxation, out of memory (64 atoms, 48 k-points, spin-polarised): 10 s on 32 vCPUs (AMD EPYC).", "r²SCAN relaxation, unconverged (64 atoms, 48 k-points, spin-polarised, 6 steps): 4.9 h on 16 vCPUs (AMD EPYC).", "Together these used 347 vCPU-hours and 5 s of an H100.", "Of these, the runs added for a random alloy's supercell (methods run: r²SCAN, a learned potential) used 347 vCPU-hours and 5 s of an H100.", "A calculation may also rest on runs that weren't added for it.", "Its runs, timed or not, include those on its pure end members."]}}